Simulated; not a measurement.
{"material": "amorphous SiO₂/largely crystalline HfO₂ with an oxide layer of 75% La and 25% Mg", "family": "dipole layers between amorphous silica and largely crystalline hafnia", "design": {"dopant": "La", "codopant": "Mg", "share": 25}, "added_cations_1e14_per_cm2": {"La": 5.44, "Mg": 1.81}, "method": "Learned potentials made this structure. NEP89 quenched the two films, and PET-MAD relaxed them, and then, with every mass set to 25 u, melted the middle of the stack at 5000 K, held it at 3200 K for 4.5 ps, cooled it to 1400 K in 9 ps and then to 100 K, and relaxed it. r²SCAN at 500 eV (PAW, Γ point, dipole correction) then relaxed it for up to 12 steps, towards 0.12 eV/Å. Atoms tagged 0 stayed where the potentials put them, and those tagged 2 moved as one body. The undoped stacks' and crystalline oxides' values were calculated beforehand in the DFT code, with the same PAW files. A threshold shift is the vacuum step of a blank, which is the same stack with a layer of HfO₂, less this stack's.", "check_against_measurements": "This method missed its check: for six elements, differences between mean shifts were 0.32 V off, where 0.25 was allowed and predicting no change gives 0.44. That supports a large change's direction, and not its size. The other quantities are unchecked.", "limits": "There is no silicon channel, gate metal or fixed charge, and the layer was put at the interface by hand. The potentials have no explicit long-range electrostatics. PET-MAD's energies favour large dipoles more than r²SCAN's do, so it probably exaggerates differences between layers. The slab's free faces can set its gap. The melt's height is fixed by an assumed volume for each oxide, which the added thickness mostly repeats.", "note": "This is one small glass. Its step scatters from glass to glass by 0.6 to 1.2 V, depending on the layer, so only the mean of many is a prediction. A state's shares are as the DFT code divides it among the atoms, and another division would give other shares.", "zero_of_the_shifts": "The blank only adds HfO₂ to HfO₂, which should shift nothing, yet its vacuum step lies 0.26 ± 0.05 V from that of the stack with no layer, for an unknown cause. So the zero of these shifts is unsure by about that much, and those from the blank were mostly more negative than the measured ones.", "threshold_shift_of_all_cells_V": {"mean": -0.544, "standard_error": 0.069, "cells": 126, "mean_from_the_stack_with_no_layer": -0.279}, "r2SCAN": {"vacuum_step_hafnia_less_silica_eV": -1.297, "slab_gap_eV": 3.92, "highest_filled_state_shares": {"O": 0.95, "Si": 0.04, "Hf": 0.0, "Mg": 0.0, "La": 0.0}, "lowest_empty_state_shares": {"O": 0.43, "Si": 0.0, "Hf": 0.55, "Mg": 0.01, "La": 0.01}, "threshold_shift_V": 0.298, "largest_force_left_eV_per_angstrom": 0.374, "dopants": {"La": {"effective_coordination_number": 5.58, "oxygen_bond_angstrom": 2.426, "share_of_its_oxygens_on_Si": 0.67, "share_of_its_oxygens_on_Hf": 0.33}, "Mg": {"effective_coordination_number": 4.34, "oxygen_bond_angstrom": 2.049, "share_of_its_oxygens_on_Si": 0.44, "share_of_its_oxygens_on_Hf": 0.67}}, "Si_O_Si_bridges": 41, "oxygens_on_one_Si": 15, "O_O_bonds": 0}, "structure_from_the_learned_potentials": {"cell_angstrom": [10.5, 10.5, 29.0], "elements": "O O Si Si Si Si O Si O O O Si O O O O O O O O Si Si Si Si O O O O O O O Si O O O O O O Si O Si O O O Si Si Si Si O O Si Si Si O O O Si O O O O O O Si Si Si O O O O O O Hf O O O Hf O Hf O O Hf Hf O Hf O O O O Hf O Hf Hf O O O O O O O O O O O O O O O O Hf O O Hf Hf O Hf O O O O Hf Hf Hf O Hf Hf Hf Hf O O O O O O Hf O O O O Hf Hf O O Hf O O O O Mg La La O La La O O O Mg O La La O O", "tags": "0100001111100111010100100100001000100110110110111110111110110001001100001121112222212221222111221122212121111112122221121212122112112221121121211111111111111111111", "positions_angstrom": [[1.488, 1.186, 6.869], [4.172, 1.554, 9.964], [5.208, 3.607, 6.213], [2.001, 6.512, 8.434], [0.108, 1.765, 7.563], [2.524, 10.424, 6.643], [4.52, 4.342, 10.185], [1.717, 1.695, 16.04], [7.535, 3.792, 13.286], [5.026, 7.645, 11.913], [1.172, 9.677, 10.323], [10.142, 4.735, 7.863], [2.964, 9.984, 8.162], [8.773, 7.382, 9.605], [4.541, 9.472, 10.077], [9.012, 3.506, 15.669], [0.076, 7.246, 5.069], [6.532, 6.28, 14.726], [6.92, 10.474, 6.081], [3.952, 8.225, 14.289], [5.449, 0.636, 6.415], [6.545, 5.991, 6.354], [5.198, 2.777, 10.416], [3.738, 6.014, 6.078], [5.057, 3.62, 7.829], [6.74, 5.62, 10.28], [7.717, 6.801, 5.599], [5.443, 2.107, 5.736], [2.614, 6.814, 5.245], [1.752, 9.341, 5.711], [2.156, 7.206, 9.872], [5.653, 4.68, 8.892], [9.348, 0.839, 7.054], [1.266, 7.563, 7.438], [6.97, 8.873, 10.73], [9.539, 5.99, 7.043], [3.376, 6.123, 7.663], [1.347, 0.605, 17.269], [8.337, 5.862, 10.068], [9.103, 8.836, 6.184], [5.514, 9.138, 11.333], [0.207, 1.467, 9.18], [10.342, 3.314, 7.083], [3.308, 1.501, 15.603], [2.807, 5.049, 14.248], [9.23, 7.217, 5.998], [6.853, 2.32, 13.185], [3.67, 7.606, 12.848], [6.524, 3.206, 9.594], [9.105, 4.734, 9.151], [0.087, 0.42, 10.458], [4.172, 0.146, 9.04], [1.505, 8.229, 10.957], [8.842, 5.776, 11.632], [8.788, 8.007, 13.282], [0.318, 7.485, 11.76], [9.638, 6.79, 12.67], [7.96, 9.428, 8.278], [5.427, 10.145, 12.555], [9.211, 10.012, 10.463], [6.523, 4.466, 5.787], [3.907, 4.44, 5.65], [3.986, 0.092, 5.896], [8.242, 8.918, 9.765], [1.427, 7.761, 5.821], [8.323, 10.082, 6.852], [0.151, 1.142, 11.884], [2.578, 8.526, 12.131], [5.176, 6.732, 5.888], [1.083, 5.178, 8.474], [6.45, 5.825, 8.005], [5.37, 0.556, 8.035], [7.658, 1.619, 19.853], [3.893, 3.122, 18.469], [7.497, 4.266, 22.108], [2.507, 8.225, 19.88], [5.957, 9.702, 18.288], [9.27, 6.388, 20.029], [7.498, 8.047, 23.487], [0.502, 6.8, 21.906], [3.997, 4.272, 22.118], [5.748, 5.383, 22.392], [3.995, 8.05, 23.493], [6.368, 3.312, 16.958], [5.748, 0.139, 22.4], [0.497, 4.271, 22.118], [9.247, 1.501, 23.88], [5.974, 2.862, 19.906], [2.246, 1.506, 23.887], [3.997, 2.802, 23.511], [5.747, 1.503, 23.878], [0.664, 7.061, 19.734], [7.389, 6.95, 19.615], [2.252, 0.627, 20.132], [2.247, 9.198, 23.924], [2.247, 3.951, 23.931], [4.249, 4.507, 14.816], [9.182, 0.287, 20.326], [9.244, 3.946, 23.929], [0.5, 9.525, 22.108], [3.99, 1.553, 21.924], [5.526, 8.062, 19.418], [2.246, 6.756, 23.871], [5.666, 9.058, 16.465], [7.496, 1.548, 21.922], [1.351, 3.262, 19.469], [6.149, 1.909, 14.635], [5.755, 5.633, 20.269], [4.034, 5.64, 18.166], [5.666, 4.288, 18.561], [7.058, 5.82, 18.019], [3.985, 6.801, 21.907], [9.375, 9.65, 17.452], [0.499, 8.048, 23.492], [5.749, 9.194, 23.919], [2.247, 0.144, 22.405], [7.497, 9.521, 22.101], [2.791, 8.37, 17.06], [6.961, 0.902, 18.009], [3.996, 9.526, 22.108], [2.278, 9.699, 18.406], [0.497, 2.801, 23.512], [4.156, 1.573, 19.789], [9.248, 6.751, 23.86], [0.136, 1.778, 19.733], [9.247, 5.382, 22.392], [2.247, 5.388, 22.396], [3.946, 6.85, 19.862], [5.791, 0.319, 20.277], [5.75, 3.948, 23.93], [8.539, 0.179, 15.807], [7.889, 8.674, 18.445], [5.745, 6.754, 23.858], [0.499, 1.553, 21.925], [7.497, 2.799, 23.508], [2.248, 5.663, 20.237], [0.939, 6.071, 17.996], [9.246, 9.192, 23.917], [9.401, 1.422, 18.0], [8.051, 2.019, 16.502], [9.249, 0.138, 22.401], [4.12, 0.154, 18.319], [7.496, 6.795, 21.904], [2.164, 4.383, 18.164], [1.659, 3.227, 16.643], [9.093, 2.958, 20.103], [3.39, 6.012, 12.965], [10.007, 5.764, 13.875], [1.231, 7.311, 16.429], [4.665, 6.894, 16.08], [10.215, 3.226, 13.482], [0.328, 8.888, 18.744], [9.522, 10.178, 13.641], [8.453, 5.886, 15.678], [0.646, 1.412, 14.845], [9.976, 8.253, 16.207], [1.805, 3.988, 13.645], [4.782, 2.904, 15.71], [5.623, 2.592, 12.035], [6.008, 5.342, 12.569], [4.778, 10.357, 14.713], [8.06, 1.28, 12.998], [2.326, 6.076, 15.411]]}, "structure_after_r2SCAN": {"cell_angstrom": [10.5, 10.5, 29.0], "elements": "O O Si Si Si Si O Si O O O Si O O O O O O O O Si Si Si Si O O O O O O O Si O O O O O O Si O Si O O O Si Si Si Si O O Si Si Si O O O Si O O O O O O Si Si Si O O O O O O Hf O O O Hf O Hf O O Hf Hf O Hf O O O O Hf O Hf Hf O O O O O O O O O O O O O O O O Hf O O Hf Hf O Hf O O O O Hf Hf Hf O Hf Hf Hf Hf O O O O O O Hf O O O O Hf Hf O O Hf O O O O Mg La La O La La O O O Mg O La La O O", "tags": "0100001111100111010100100100001000100110110110111110111110110001001100001121112222212221222111221122212121111112122221121212122112112221121121211111111111111111111", "positions_angstrom": [[1.488, 1.186, 6.869], [4.105, 1.561, 9.936], [5.208, 3.607, 6.213], [2.001, 6.512, 8.434], [0.108, 1.765, 7.563], [2.524, 10.424, 6.643], [4.472, 4.364, 10.14], [1.43, 1.854, 15.78], [7.206, 4.071, 13.305], [4.837, 7.746, 11.923], [0.96, 9.612, 10.041], [10.142, 4.735, 7.863], [2.964, 9.984, 8.162], [8.805, 7.33, 9.591], [4.521, 9.467, 10.046], [8.976, 3.5, 15.258], [0.076, 7.246, 5.069], [6.162, 6.484, 14.382], [6.92, 10.474, 6.081], [3.514, 8.469, 14.178], [5.449, 0.636, 6.415], [6.545, 5.991, 6.354], [5.127, 2.784, 10.368], [3.738, 6.014, 6.078], [5.057, 3.62, 7.829], [6.761, 5.59, 10.284], [7.717, 6.801, 5.599], [5.443, 2.107, 5.736], [2.614, 6.814, 5.245], [1.752, 9.341, 5.711], [2.127, 7.191, 9.878], [5.653, 4.68, 8.892], [9.348, 0.839, 7.054], [1.266, 7.563, 7.438], [6.873, 8.642, 10.59], [9.539, 5.99, 7.043], [3.376, 6.123, 7.663], [0.994, 0.854, 17.11], [8.36, 5.807, 10.069], [9.103, 8.836, 6.184], [5.516, 9.11, 11.265], [0.128, 1.485, 9.172], [10.342, 3.314, 7.083], [3.011, 1.634, 15.376], [2.651, 5.078, 14.077], [9.23, 7.217, 5.998], [6.722, 2.526, 13.106], [3.414, 7.788, 12.744], [6.481, 3.19, 9.596], [9.085, 4.682, 9.12], [-0.038, 0.38, 10.379], [4.172, 0.146, 9.04], [1.387, 8.28, 10.831], [9.032, 5.647, 11.555], [8.557, 7.984, 12.999], [0.286, 7.582, 11.766], [9.574, 6.828, 12.594], [7.96, 9.428, 8.278], [5.617, 10.22, 12.385], [9.056, 10.003, 10.506], [6.523, 4.466, 5.787], [3.907, 4.44, 5.65], [3.986, 0.092, 5.896], [8.204, 8.842, 9.741], [1.427, 7.761, 5.821], [8.323, 10.082, 6.852], [0.128, 1.051, 11.81], [2.471, 8.783, 11.921], [5.176, 6.732, 5.888], [1.083, 5.178, 8.474], [6.45, 5.825, 8.005], [5.37, 0.556, 8.035], [7.577, 2.021, 19.32], [3.936, 3.358, 17.657], [7.357, 4.634, 21.579], [2.29, 8.547, 19.627], [5.833, 10.09, 17.796], [9.074, 6.645, 19.565], [7.358, 8.414, 22.958], [0.362, 7.168, 21.377], [3.857, 4.639, 21.589], [5.608, 5.75, 21.862], [3.856, 8.417, 22.964], [6.455, 3.835, 16.481], [5.608, 0.506, 21.871], [0.358, 4.638, 21.588], [9.107, 1.869, 23.351], [5.808, 3.238, 19.454], [2.106, 1.873, 23.358], [3.857, 3.169, 22.982], [5.608, 1.871, 23.349], [0.47, 7.288, 19.254], [7.246, 7.366, 19.117], [2.119, 0.892, 19.702], [2.108, 9.566, 23.395], [2.107, 4.318, 23.402], [4.11, 4.455, 14.426], [9.082, 0.674, 19.816], [9.104, 4.314, 23.4], [0.36, 9.892, 21.579], [3.85, 1.92, 21.395], [5.322, 8.4, 18.812], [2.106, 7.123, 23.342], [5.414, 9.477, 15.995], [7.356, 1.916, 21.393], [1.559, 3.435, 18.998], [5.996, 2.021, 14.529], [5.62, 6.029, 19.756], [3.903, 5.873, 17.751], [5.579, 4.646, 18.1], [6.877, 6.269, 17.507], [3.845, 7.168, 21.378], [9.394, 10.05, 17.037], [0.359, 8.416, 22.963], [5.61, 9.562, 23.39], [2.108, 0.512, 21.876], [7.358, 9.888, 21.572], [2.68, 8.414, 16.956], [6.603, 1.42, 17.546], [3.856, 9.893, 21.579], [2.125, 9.903, 18.126], [0.357, 3.169, 22.983], [4.0, 1.932, 19.231], [9.109, 7.119, 23.33], [0.094, 2.124, 19.188], [9.107, 5.749, 21.862], [2.107, 5.756, 21.867], [3.756, 7.217, 19.344], [5.627, 0.681, 19.76], [5.61, 4.315, 23.401], [8.233, 0.249, 15.495], [7.758, 9.097, 18.016], [5.606, 7.122, 23.329], [0.359, 1.921, 21.396], [7.357, 3.167, 22.979], [2.105, 5.968, 19.698], [0.661, 6.257, 17.528], [9.106, 9.559, 23.388], [9.109, 1.677, 17.551], [7.785, 2.152, 15.988], [9.109, 0.506, 21.872], [3.908, 0.429, 17.884], [7.356, 7.162, 21.375], [2.037, 4.728, 17.586], [1.338, 3.394, 16.294], [9.049, 3.338, 19.498], [3.069, 6.218, 12.873], [9.977, 5.944, 13.882], [1.11, 7.499, 15.978], [4.625, 7.244, 15.856], [10.097, 3.287, 13.155], [0.153, 9.075, 18.365], [9.328, 10.123, 13.495], [8.016, 5.606, 15.3], [0.409, 1.456, 14.601], [10.234, 8.931, 15.639], [1.673, 4.057, 13.374], [4.544, 3.04, 15.68], [5.474, 2.626, 11.991], [5.554, 5.398, 12.406], [4.417, 10.639, 14.249], [8.046, 1.647, 12.926], [2.255, 5.964, 15.392]]}, "run_times": ["melt and quench of 2 cells with the learned potential PET-MAD, 64 runs (163 atoms): 2,056 to 5,463 s each on 4 vCPUs (AMD EPYC, Intel Xeon).", "r²SCAN relaxation, 126 runs (163 atoms): 130 to 1,142 s each on 16 vCPUs (AMD EPYC, Intel Xeon).", "HSE06 single point, 4 runs (163 atoms): 418 to 1,018 s each on 16 vCPUs (AMD EPYC, Intel Xeon)."]}